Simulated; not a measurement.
{"formula": "SrMg2Pt", "space_group": "Cmcm", "property": "electron–phonon coupling and superconductivity", "method": {"name": "Harmonic phonons and their coupling to the electrons by linear response in PBEsol, with spin–orbit coupling, and then the isotropic Eliashberg equations, with an assumed μ* of 0.13, the conventional value (arXiv:cond-mat/9604124), which we take at the phonons' root mean square energy", "program": "dft", "known_error": "In our tests on 11 heavy superconductors it gave 0.4 to 3.4 times the measured transition temperatures, and typically 0.8 times."}, "notes": ["The mesh of phonons stands for a supercell 11 Å wide. The electrons' smearing of 0.4 eV, with which the phonons were calculated, can hide a weak charge-density wave. For the sums over the Fermi surface, the phonons and their coupling were interpolated onto a much denser mesh.", "A transition temperature of zero means that none was found down to 0.1 K.", "It's in PBEsol since we don't run r²SCAN's linear response with spin–orbit coupling."], "caution": "Some of these results are doubtful; see the notes after them.", "structure": {"cell": {"a": 4.338, "b": 11.295, "c": 8.131}, "sites": [["Sr", "4c", 0, 0.0515, 0.25], ["Mg", "8f", 0, 0.3297, 0.0617], ["Pt", "4c", 0, 0.7691, 0.25]], "relaxed_in": "r²SCAN", "starting_structure": "a calculated one from the Materials Cloud three-dimensional crystals database, as copied in the data set Massive Atomic Diversity"}, "values": {"electron_phonon_coupling_lambda": 0.25, "lambda_by_the_element_that_moves": {"Sr": 0.07, "Mg": 0.09, "Pt": 0.09}, "three_lowest_branches_share_of_lambda_percent": 27, "most_strongly_coupled_share_of_the_zone_that_gives_half_of_lambda_percent": 42, "superconducting_temperature_K": 0.0, "superconducting_temperature_at_other_mu_star_K": {"0.10": 0, "0.16": 0}, "superconducting_temperature_anisotropic_K": 0.0, "sommerfeld_coefficient_with_phonon_enhancement_mJ_per_K2_per_mol_of_formula_units": 6.1, "states_of_both_spins_at_fermi_level_per_eV_per_atom": 0.52, "plasma_energy_eV": 3.7, "root_mean_square_fermi_speed_1e6_m_per_s": 0.5, "coupling_weighted_logarithmic_mean_phonon_energy_meV": 12, "coupling_weighted_root_mean_square_phonon_energy_meV": 17, "lambda_times_mean_square_phonon_energy_meV2": 74, "phonon_energy_below_which_half_of_lambda_lies_meV": 11, "highest_phonon_energy_meV": 34}, "ground_state": {"method": "r²SCAN", "program": "dft", "energy_above_hull_meV_per_atom": 0, "magnetic_order": "none"}, "notes_on_the_results": {"notes": ["The values aren't for the structure given, but for the one to which it relaxes again in PBEsol without spin–orbit coupling, where its volume is 3.0% smaller.", "With an eighth of the points on the mesh for the Fermi surface, λ comes out 1% lower. The full mesh's density of states is within 3% of the converged one. The phonons' own mesh wasn't refined. At q = (0, 0, 0.5), q = (0, 1, 0), q = (0.5, 0.5, 0) and q = (0.5, 0.5, 0.5) in the reciprocal axes of the cell that is given, where a distortion would double the primitive cell, the phonons are merely interpolated, so an instability there could be missed."]}, "run_times": {"this_property": ["PBEsol single point, 2 runs (8 atoms): 8 s (48 k-points) and 20 s (480 k-points) on 4 vCPUs (Intel Xeon).", "PBEsol relaxation (8 atoms, 240 k-points, 5 steps): 29 s on 4 vCPUs (Intel Xeon).", "PBEsol+SOC DFPT electron–phonon coupling with its ground state, Boltzmann resistivity and Eliashberg equations (8 atoms, 162 k-points, 6-point q-mesh, 3,072-point fine k- and q-mesh): 1.9 h on 60 vCPUs (Intel Xeon).", "Together these used 113 vCPU-hours."]}}